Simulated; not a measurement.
{"formula": "Y3Al5O12", "space_group": "Ia-3d", "property": "a dopant's or impurity's charge states, levels and formation energy", "of": {"defect": "Cd on Y's site"}, "series": ["Guests on Y's site in Y3Al5O12 (Ia-3d)", "Cd on Y's site in different crystals"], "results": {"r²SCAN": {"method": {"name": "r²SCAN supercell at one k-point, searched from several starting structures in PBEsol, corrected for its size, and set against HSE06's band edges, with the energies of the states that are stable or nearly so from a larger supercell of 160 atoms", "program": "VASP 6.6.1 for the supercells and the alignment of the band edges, and our DFT code for the host's permittivities, gap in HSE06 and competing phases, with our own scripts for the search, the relaxations and the size correction", "known_error": "As it's run here, 23 levels of single acceptors were 0.20 eV from measured ones on average, or 48% of their mean depth, and mostly too deep. It gave no value for 1 more, which may be the harder ones. The tests of the method as it's run here weren't blind: the calculation, and our rules for which values count, were refined after results on those cases had been seen, though nothing was fitted to them. With earlier builds and no larger supercell, a blind test missed our pass mark on 15 acceptors, whose depths were 0.20 eV from measured ones on average (75% of the mean depth), and mostly too large. Localised holes have come out as much as 0.8 eV too deep, which for Zn in Ga₂O₃ was 108% of the measured depth. Formation energies were checked only for 8 interstitial 3d metals in Si, and were 0.43 eV (16%) from measured ones on average, and mostly too low.", "formation_energies": "They are VASP's, all lowered by 0.07 eV, which is our DFT code's difference from it on single points at a charge of −1, each with its own elements. That is because VASP's PAW files here are lighter."}, "values": {"host_band_gap_in_HSE06_eV": 6.25, "stable_charges": [1, 0, -1], "further_charges_may_be_stable": true, "transition_levels": [{"charges": "+1/0", "above_valence_band_eV": null, "below_conduction_band_eV": null}, {"charges": "0/-1", "rests_on": "the carrier's orbital in the distorted cell without it, which avoids self-interaction", "above_valence_band_eV": 1.44, "below_conduction_band_eV": 4.81, "kind": "hole localised at the defect"}], "formation_energy_with_fermi_level_at_valence_band_top_eV": {"+1": null, "0": 1.63, "-1": 3.07}, "formation_energy_with_fermi_level_in_mid_gap_eV": -0.06, "growth_for_these_energies": {"favours_the_defect": "most", "chemical_potentials_from_elements_at_0_K_eV": {"Cd": -1.42, "Y": -8.43}, "in_equilibrium_with": ["O₂ gas at 1000 K and 1 bar", "solid CdO from the Materials Project", "solid Al₂O₃ from the Materials Project"]}, "unpaired_electrons": {"+1": 0, "0": 1, "-1": 0}, "capture_of_a_carrier": {"charge_before": 0, "captures": "electron", "zero_phonon_line_eV": 4.81, "relaxation_energy_eV": 1.04, "mean_phonon_energy_meV": 67, "huang_rhys_factor": 15.6, "classical_barrier_to_nonradiative_capture_eV": 3.4, "emission_peak_if_radiative_eV": 3.77, "emission_width_at_300_K_eV": 0.67}}, "bader_charges": {"method": "Bader's partition of r²SCAN's density in our DFT code, on VASP's structures and spins, in units of e. They are usually much smaller than formal charges.", "by_the_cell's_charge": {"+2": {"guest": 1.41, "atom_that_it_replaces": 2.25, "nearest_neighbours": [{"element": "O", "count": 8, "mean_charge": -1.36, "in_the_perfect_crystal": -1.64}]}, "+1": {"guest": 1.4, "atom_that_it_replaces": 2.25, "nearest_neighbours": [{"element": "O", "count": 8, "mean_charge": -1.52, "in_the_perfect_crystal": -1.64}]}, "−1": {"guest": 1.34, "atom_that_it_replaces": 2.25, "nearest_neighbours": [{"element": "O", "count": 8, "mean_charge": -1.62, "in_the_perfect_crystal": -1.64}]}}}, "second_code": {"method": "Our DFT code repeated the stable states in r²SCAN as single points on VASP's structures and spins, with its own PAW files and its own energies of the elements. It then searched each for a lower electronic state, with the spin free and the atoms held. The structures, the band edges, any change in a larger supercell and any hydrogen-like estimate are taken from the first calculation, so those aren't checked. For a localised carrier only the closed shell at its structure was repeated, since its energy is taken from that.", "levels_above_valence_band": {"(0/−1)": {"VASP_eV": 1.44, "dft_eV": 1.44, "difference_as_percent_of_the_gap": -0.1}}, "formation_energy_from_the_elements_in_mid_gap": {"VASP_eV": 7.03, "dft_eV": 6.96, "difference_as_percent": -1.0}, "search_by_charge": {"+2": "It found no state more than 0.05 eV lower.", "+1": "It found a state 0.21 eV below its first run, with a net moment of 2.0 μB.", "−1": "It found no state more than 0.05 eV lower."}}}, "HSE06": {"method": {"name": "HSE06 supercell at one k-point, with the atoms relaxed from where r²SCAN left them after a search in PBEsol, and also from where the other hybrid did, and corrected for its size, with r²SCAN's changes of energy in a larger supercell of 160 atoms", "program": "Our DFT code, after the semilocal runs in VASP 6.6.1, with our own scripts for the search, the relaxations and the size correction", "known_error": "As it's run here, 22 levels of single acceptors were 0.12 eV from measured ones on average, or 29% of their mean depth. It gave no value for 2 more, which may be the harder ones. The tests of the method as it's run here weren't blind: the calculation, and our rules for which values count, were refined after results on those cases had been seen, though nothing was fitted to them. It usually binds a localised hole less deeply than the study in r²SCAN does."}, "values": {"host_band_gap_eV": 6.28, "stable_charges": [1, 0, -1], "further_charges_may_be_stable": true, "transition_levels": [{"charges": "+1/0", "above_valence_band_eV": 0.61, "below_conduction_band_eV": 5.67}, {"charges": "0/-1", "above_valence_band_eV": 0.89, "below_conduction_band_eV": 5.39}], "capture_of_a_carrier": {"charge_before": 0, "captures": "electron", "zero_phonon_line_eV": 5.39, "relaxation_energy_eV": 0.86, "mean_phonon_energy_meV": 67, "huang_rhys_factor": 12.9, "classical_barrier_to_nonradiative_capture_eV": 5.96, "emission_peak_if_radiative_eV": 4.53, "emission_width_at_300_K_eV": 0.61}}}, "DD-RSH-CAM": {"method": {"name": "DD-RSH-CAM supercell at one k-point, with the atoms relaxed from where r²SCAN left them after a search in PBEsol, and also from where the other hybrid did, and corrected for its size, with r²SCAN's changes of energy in a larger supercell of 160 atoms", "program": "Our DFT code, after the semilocal runs in VASP 6.6.1, with our own scripts for the search, the relaxations and the size correction", "known_error": "As it's run here, 20 levels of single acceptors were 0.53 eV from measured ones on average, or 122% of their mean depth, and mostly too deep. We count that as a miss. It gave no value for 4 more, which may be the harder ones. The tests of the method as it's run here weren't blind: the calculation, and our rules for which values count, were refined after results on those cases had been seen, though nothing was fitted to them. Localised holes have come out over 1 eV too deep, which for Li in MgO is over 150% of the measured depth."}, "values": {"host_band_gap_eV": 8.08, "stable_charges": [1, 0, -1], "further_charges_may_be_stable": true, "transition_levels": [{"charges": "+1/0", "above_valence_band_eV": 1.91, "below_conduction_band_eV": 6.17}, {"charges": "0/-1", "above_valence_band_eV": 2.2, "below_conduction_band_eV": 5.88}], "capture_of_a_carrier": {"charge_before": 0, "captures": "electron", "zero_phonon_line_eV": 5.88, "relaxation_energy_eV": 1.51, "mean_phonon_energy_meV": 65, "huang_rhys_factor": 23.2, "classical_barrier_to_nonradiative_capture_eV": 3.15, "emission_peak_if_radiative_eV": 4.37, "emission_width_at_300_K_eV": 0.8}}}}, "agreement": "The functionals r²SCAN, HSE06 and DD-RSH-CAM agree that this defect can turn positive (a donor level) or negative (an acceptor level), and that it is stable at a charge of +1, 0 and −1. A level counts here however deep it is, and needn't dope the crystal. Further charges may be stable in each. Of the levels that can be compared, (+1/0) differs most: HSE06 and DD-RSH-CAM put it 10% and 24% of the way up their gaps, and differ by 14% of the gap. Levels that aren't settled in r²SCAN are left out of this comparison, and may differ more. These results aren't independent: the hybrids start from r²SCAN's structures and spins, or from each other's, and try no other charge, and r²SCAN takes HSE06's band edges. At a charge of +3 their spins differ, with a net moment of 2 μB in r²SCAN, 0 μB in HSE06 and 2 μB in DD-RSH-CAM.", "formation_energy_from_the_elements_in_mid_gap": {"about": "The guest comes from its element at 0 K, and any atom that it replaces returns to its own, so no compound limits their chemical potentials. The Fermi level is in the middle of HSE06's gap, and each method has its own lowest charge there. The elements have r²SCAN's structures and magnetic orders in each method, but for weak moments and moves worth under 0.05 eV, and any change that r²SCAN found in a larger supercell is added in each. Unless it's noted otherwise, the r²SCAN and rev-vdW-DF2 values are VASP's, shifted by our DFT code's difference from it on single points in r²SCAN. The HSE06 value comes from the same code and supercells as its levels, with no dispersion forces. The rev-vdW-DF2 value comes from single points in VASP on r²SCAN's structures and spins, at each charge within 0.5 eV of the lowest in r²SCAN. HSE06's and rev-vdW-DF2's formation energies haven't been checked against measurements. HSE06's value rests on elemental Y, and a hybrid is poorly suited to a metal with partly filled d bands.", "r²SCAN": {"program": "VASP, shifted towards our DFT code", "charge": -1, "energy_eV": 6.96}, "HSE06": {"program": "our DFT code", "charge": -1, "energy_eV": 7.08, "by_charge_with_fermi_level_at_valence_band_top_eV": {"+1": 8.72, "0": 9.33, "−1": 10.22}}, "rev-vdW-DF2": {"program": "VASP, shifted towards our DFT code", "charge": -1, "energy_eV": 6.88}, "agreement": {"on_the_sign": "they agree", "spread_eV": 0.2, "spread_as_percent_of_the_mean_size": 3}}, "explaining_quantities": {"about": "These are for the first supercell, and the charges that came out stable, except those whose energy is only an estimate. Each functional relaxes from the last one's structure, and stops once it's predicted to gain under 8 meV more (16 in r²SCAN, after its first step), so distances may be a few hundredths of an Å off its own minimum, or still the last one's. One k-point can split bonds that should be equal, by as much as 6% for a soft centre in a narrow gap, and so a splitting of that size doesn't show a real distortion. A guest's move off its site may be false too. Orbitals are Kohn–Sham ones at the supercell's one k-point, which misses the band edges, and count from that functional's own valence-band top with no correction for the cell's charge, so they aren't transition levels. The nearest atoms needn't all be bonded.", "host_band_edges_on_r²SCAN's_structure_with_the_mean_potentials_aligned": {"r²SCAN": {"valence_band_top_eV": 0.0, "conduction_band_bottom_eV": 5.12}, "HSE06": {"valence_band_top_eV": -0.83, "conduction_band_bottom_eV": 5.42}}, "host_static_permittivity_in_r²SCAN_principal_values": [11.2, 11.2, 11.2], "r²SCAN": {"moments_and_shares": "within VASP's atomic spheres", "nearest_atoms_of_the_replaced_atom_Å": {"O": [2.31, 2.31, 2.31, 2.31, 2.44, 2.44, 2.44, 2.44]}, "by_charge": {"+2": {"is_settled": false, "nearest_atoms_Å": {"O": [2.25, 2.25, 2.31, 2.31, 2.39, 2.4, 2.56, 2.56]}, "guest_off_its_site_Å": 0.31, "largest_move_of_a_host_atom_Å": 0.72, "the_cell's_moment_μB": 1, "moment_on_the_guest_μB": 0.06, "highest_filled_orbital": {"eV": -0.03, "percent_on_the_guest": 5}, "lowest_empty_orbital": {"eV": 0.22, "percent_on_the_guest": 11}}, "+1": {"is_settled": false, "no_atom_moved_in_this_functional": true, "nearest_atoms_Å": {"O": [2.3, 2.31, 2.31, 2.32, 2.5, 2.52, 2.54, 2.54]}, "guest_off_its_site_Å": 0.02, "largest_move_of_a_host_atom_Å": 0.09, "the_cell's_moment_μB": 0, "highest_filled_orbital": {"eV": -0.08, "percent_on_the_guest": 2}, "lowest_empty_orbital": {"eV": -0.07, "percent_on_the_guest": 7}}, "0": {"nearest_atoms_Å": {"O": [2.27, 2.3, 2.32, 2.48, 2.48, 2.49, 2.51, 2.52]}, "guest_off_its_site_Å": 0.06, "largest_move_of_a_host_atom_Å": 0.11, "percent_of_the_trapped_carrier_on_the_guest": 6}, "-1": {"no_atom_moved_in_this_functional": true, "nearest_atoms_Å": {"O": [2.36, 2.36, 2.36, 2.36, 2.54, 2.54, 2.54, 2.54]}, "guest_off_its_site_Å": 0.0, "largest_move_of_a_host_atom_Å": 0.1, "the_cell's_moment_μB": 0, "highest_filled_orbital": {"eV": 0.38, "percent_on_the_guest": 9}, "lowest_empty_orbital": {"eV": 5.41, "percent_on_the_guest": 0}}}}, "HSE06": {"moments_and_shares": "Hirshfeld's and Voronoi's, in our DFT code", "nearest_atoms_of_the_replaced_atom_Å": {"O": [2.3, 2.3, 2.31, 2.31, 2.44, 2.44, 2.44, 2.44]}, "by_charge": {"+2": {"is_settled": false, "nearest_atoms_Å": {"O": [2.25, 2.28, 2.3, 2.33, 2.35, 2.41, 2.54, 2.57]}, "guest_off_its_site_Å": 0.32, "largest_move_of_a_host_atom_Å": 0.77, "the_cell's_moment_μB": 1, "moment_on_the_guest_μB": 0.05, "highest_filled_orbital": {"eV": 0.08, "percent_on_the_guest": 4}, "lowest_empty_orbital": {"eV": 1.28, "percent_on_the_guest": 7}}, "+1": {"nearest_atoms_Å": {"O": [2.25, 2.25, 2.42, 2.42, 2.46, 2.47, 2.55, 2.55]}, "guest_off_its_site_Å": 0.09, "largest_move_of_a_host_atom_Å": 0.15, "the_cell's_moment_μB": 0, "highest_filled_orbital": {"eV": -0.02, "percent_on_the_guest": 5}, "lowest_empty_orbital": {"eV": 1.44, "percent_on_the_guest": 4}}, "0": {"nearest_atoms_Å": {"O": [2.3, 2.3, 2.31, 2.31, 2.52, 2.53, 2.55, 2.55]}, "guest_off_its_site_Å": 0.02, "largest_move_of_a_host_atom_Å": 0.11, "the_cell's_moment_μB": 1, "moment_on_the_guest_μB": 0.04, "highest_filled_orbital": {"eV": 0.17, "percent_on_the_guest": 4}, "lowest_empty_orbital": {"eV": 1.25, "percent_on_the_guest": 6}}, "-1": {"nearest_atoms_Å": {"O": [2.34, 2.34, 2.34, 2.34, 2.53, 2.53, 2.53, 2.53]}, "guest_off_its_site_Å": 0.0, "largest_move_of_a_host_atom_Å": 0.09, "the_cell's_moment_μB": 0, "highest_filled_orbital": {"eV": 0.41, "percent_on_the_guest": 7}, "lowest_empty_orbital": {"eV": 6.6, "percent_on_the_guest": 0}}}}, "DD-RSH-CAM": {"moments_and_shares": "Hirshfeld's and Voronoi's, in our DFT code", "nearest_atoms_of_the_replaced_atom_Å": {"O": [2.3, 2.3, 2.3, 2.3, 2.46, 2.46, 2.46, 2.46]}, "by_charge": {"+3": {"is_settled": false, "nearest_atoms_Å": {"O": [2.27, 2.27, 2.32, 2.33, 2.43, 2.43, 2.53, 2.53]}, "guest_off_its_site_Å": 0.3, "largest_move_of_a_host_atom_Å": 0.78, "the_cell's_moment_μB": 2, "moment_on_the_guest_μB": 0.05, "highest_filled_orbital": {"eV": -0.16, "percent_on_the_guest": 2}, "lowest_empty_orbital": {"eV": 3.8, "percent_on_the_guest": 5}}, "+2": {"is_settled": false, "nearest_atoms_Å": {"O": [2.22, 2.29, 2.3, 2.35, 2.41, 2.5, 2.54, 2.56]}, "guest_off_its_site_Å": 0.32, "largest_move_of_a_host_atom_Å": 0.78, "the_cell's_moment_μB": 1, "moment_on_the_guest_μB": 0.02, "highest_filled_orbital": {"eV": 0.08, "percent_on_the_guest": 4}, "lowest_empty_orbital": {"eV": 4.15, "percent_on_the_guest": 6}}, "+1": {"nearest_atoms_Å": {"O": [2.22, 2.23, 2.4, 2.4, 2.51, 2.51, 2.6, 2.61]}, "guest_off_its_site_Å": 0.14, "largest_move_of_a_host_atom_Å": 0.2, "the_cell's_moment_μB": 0, "highest_filled_orbital": {"eV": -0.02, "percent_on_the_guest": 4}, "lowest_empty_orbital": {"eV": 4.14, "percent_on_the_guest": 5}}, "0": {"nearest_atoms_Å": {"O": [2.26, 2.26, 2.3, 2.46, 2.54, 2.55, 2.58, 2.59]}, "guest_off_its_site_Å": 0.13, "largest_move_of_a_host_atom_Å": 0.19, "the_cell's_moment_μB": 1, "moment_on_the_guest_μB": 0.01, "highest_filled_orbital": {"eV": 0.25, "percent_on_the_guest": 5}, "lowest_empty_orbital": {"eV": 4.27, "percent_on_the_guest": 4}}, "-1": {"nearest_atoms_Å": {"O": [2.33, 2.33, 2.33, 2.33, 2.55, 2.55, 2.55, 2.55]}, "guest_off_its_site_Å": 0.0, "largest_move_of_a_host_atom_Å": 0.09, "the_cell's_moment_μB": 0, "highest_filled_orbital": {"eV": 0.41, "percent_on_the_guest": 6}, "lowest_empty_orbital": {"eV": 8.41, "percent_on_the_guest": 0}}}}}, "structure": {"host": {"relaxed_in": "r²SCAN", "relaxed_by": "our DFT code", "cell": {"a": 12.01}, "sites": [["Y", "24c", 0.125, 0, 0.25], ["Al", "16a", 0, 0, 0], ["Al", "24d", 0.375, 0, 0.25], ["O", "96h", 0.0307, 0.0504, 0.649]], "starting_structure": "a measured one from the Crystallography Open Database"}, "defect_in_r²SCAN": {"supercell_vectors_Å": [[6.005, 6.005, -6.005], [6.005, 6.005, 6.005], [6.005, -6.005, -6.005]], "the_16_nearest_atoms_from_the_guest_by_charge_Å": {"+2, not settled": [["O", -1.83, -0.88, 0.98], ["O", 1.83, 0.98, -0.88], ["O", 0.28, 0.16, 2.28], ["O", -0.28, 2.28, 0.16], ["O", -1.86, 0.38, -1.45], ["O", 1.86, -1.46, 0.38], ["O", 0.18, -1.2, -2.25], ["O", -0.18, -2.25, -1.2], ["Al", 2.99, -0.24, -0.23], ["Al", -2.99, -0.23, -0.24], ["Al", 1.48, 2.83, -0.22], ["Al", -1.48, -0.22, 2.83], ["Al", -1.53, 2.79, 1.29], ["Al", 1.53, 1.29, 2.79], ["O", -2.08, 1.53, 2.39], ["O", 2.08, 2.39, 1.53]], "+1, not settled": [["O", -1.86, -0.65, 1.2], ["O", 1.86, -1.23, 0.61], ["O", 1.87, 1.2, -0.64], ["O", -1.86, 0.61, -1.23], ["O", -0.27, 2.45, 0.37], ["O", 0.27, 0.37, 2.48], ["O", -0.28, -2.5, -0.4], ["O", 0.27, -0.4, -2.5], ["Al", -2.99, -0.02, -0.02], ["Al", 2.99, -0.02, -0.02], ["Al", 1.48, 3.0, 0.0], ["Al", -1.49, 0.0, 3.0], ["Al", -1.49, -0.03, -3.02], ["Al", 1.49, -3.03, -0.03], ["Y", -1.48, 3.0, -1.51], ["Al", -1.51, 3.0, 1.5]], "0": [["O", -1.88, 0.57, -1.14], ["O", 1.85, 1.22, -0.61], ["O", 1.84, -1.25, 0.66], ["O", -2.02, -0.66, 1.27], ["O", 0.2, 0.35, 2.45], ["O", 0.25, -0.39, -2.45], ["O", -0.33, -2.47, -0.33], ["O", -0.32, 2.47, 0.4], ["Al", 2.93, -0.02, 0.03], ["Al", -3.09, 0.0, -0.02], ["Al", 1.45, 2.98, 0.02], ["Al", -1.52, -0.04, -2.97], ["Al", 1.45, -3.01, 0.02], ["Al", -1.52, 0.01, 3.09], ["Y", 1.45, 1.47, -2.95], ["Al", 1.44, 1.48, 3.02]], "-1": [["O", -1.9, 0.64, -1.25], ["O", -1.9, -0.64, 1.24], ["O", 1.9, 1.24, -0.64], ["O", 1.9, -1.25, 0.64], ["O", 0.28, 0.38, 2.49], ["O", -0.28, -2.5, -0.38], ["O", -0.28, 2.5, 0.38], ["O", 0.28, -0.38, -2.5], ["Al", -2.96, 0.0, 0.0], ["Al", 2.97, 0.0, 0.0], ["Al", -1.49, 0.0, 2.99], ["Al", 1.49, 2.99, 0.0], ["Al", -1.49, 0.0, -3.0], ["Al", 1.49, -3.0, 0.0], ["Y", 1.49, -1.49, 2.98], ["Y", -1.49, 2.98, -1.49]]}}}, "notes": {"on all the methods": ["Charges from +3 to −3 were calculated, in a supercell of 80 atoms whose images lie 10.4 Å apart. There, at one mean-value k-point, away from Γ, VASP relaxed 61 defect structures with PBEsol, and then, with r²SCAN, the best at each charge that the defect held. A relaxation stops, often at its first step in the second functional, once it is predicted to gain under 4 meV more in the first or 8 meV in the second (16 after its first step), and that gain is counted. One that runs out of steps may have up to 50 meV left. The size correction (after Kumagai and Oba) uses a static permittivity of 11.2. Of the structures in PBEsol, 24 began from random distortions, at charges of +2, +1, 0 and −1, and nine of these came to no usable end. Where PBEsol left other forms near the best there, the lowest few were relaxed in r²SCAN too. That stage found no clearly lower state that is counted. Afterwards the best structure was relaxed again in r²SCAN with another net moment: 2 μB at +3 and 2 μB at +1. Such starting structures were picked by the spins that a hybrid or a second code had found in a first pass, by close d orbitals, or by the next charge's new spin. That gave a lower state, in the first supercell by 0.92 eV at +3 (from 0 to 2 μB).", "This Cd has no valence electron left to give once the defect's charge is −1, so at +1 the further holes are on the host's atoms.", "Only the nearest neighbours are listed, so longer bonds may be left out.", "Every value leaves out spin–orbit coupling, which in r²SCAN hardly changes the host's gap.", "The host was relaxed with its symmetry kept. On a coarser k-mesh that both codes took, VASP's gap with the supercell's PAW files differs from our DFT code's in HSE06 by +0.012 eV (+0.2%).", "DD-RSH-CAM's share of exact exchange comes from the electronic permittivity in r²SCAN, and wasn't made self-consistent. Fitted to the screening in the random-phase approximation on r²SCAN's bands, its inverse range is 1.45 Å⁻¹.", "The search can still miss a lower structure. In 91 settled defects of a random sample, twelve further random starting structures at each charge that they held lowered the least energy at some Fermi level by over 0.1 eV in 11, in r²SCAN's first supercell. The median of those falls was 0.4 eV (17% of the gap), and the largest 1.9 eV. Counting unstable charges too, 27 of 424 states fell by over 0.1 eV. This record's values include no such further random structures.", "To scale any error here, 0.1 eV is 1.6% of this crystal's gap in HSE06. The tests and other runs of ours that the methods' notes cite mostly used earlier builds of the programs."], "on r²SCAN": ["At a charge of +1, r²SCAN in our DFT code has a state with a net moment of 2.0 μB that lies 0.21 eV lower on the same structure. It has a carrier in a wide orbital, which that functional's narrow gap favours, so it may be false.", "At a charge of +3, HSE06's search found another spin lower, by up to 0.65 eV. That may not have been run or counted in r²SCAN, so its energy there may be too high, and a level wrong or missing.", "Aligned by the mean electrostatic potential, HSE06's valence-band top lies 0.83 eV below r²SCAN's, and its conduction-band bottom 0.31 eV above r²SCAN's, whose gap is 5.12 eV with the supercell's settings. Unless it is said below, a deep level stays put while those edges move, so its depth changes by that edge's shift.", "With r²SCAN, VASP also relaxed the states that are stable or nearly so in a larger supercell, of 160 atoms whose images lie 12.0 Å apart, and corrected them likewise. That changed their energies by −0.07 eV at +2, −0.10 eV at +1, −0.01 eV at 0, +0.01 eV at 0 with the hole trapped, +0.03 eV at 0 with the hole trapped in another way and −0.01 eV at −1. The results include those changes, while the structures and the relaxation that follows a capture are the first cell's. Any other charge takes the change of the nearest one that was repeated without a trapped carrier. Counting from the valence-band top, the first cell alone gave (+2/+1) at 0.17 eV; (+1/0) unsettled at 0.41 eV; (0/−1) at 1.46 eV. Not all of that is settled.", "The level (+1/0) isn't settled, since if the localised hole comes out too deep, it comes out too near the valence band. The crossing (+1/−1) doesn't depend on that, and lies 0.98 eV above the valence-band top. At the level (0/−1) the hole is localised on a single O (one with 2 Al, 1 Cd and 1 Y neighbours). Its energy is taken from the orbital that it empties, in the distorted cell with that orbital filled, since r²SCAN would spread it out, and moves with the valence-band top from r²SCAN to HSE06. It isn't clear whether one of its orbitals shifts with a band edge from r²SCAN to HSE06, which leaves its level (+2/+1) unsettled.", "At a charge of −1, it has 8 O at 2.36 to 2.54 Å, where Y had 8 O at 2.31 to 2.44 Å. At a charge of +1, it has 8 O at 2.30 to 2.54 Å, where Y had 8 O at 2.31 to 2.44 Å. At a charge of +2, with one unpaired electron and 66% of the atoms' spin on four O, it has 8 O at 2.25 to 2.56 Å, where Y had 8 O at 2.31 to 2.44 Å, and lies 0.3 Å off the site, and 2 O atoms have moved 0.7 Å off their sites, and two O have formed a bond of 1.53 Å. At a charge of 0 the defect has the localised hole. 60% of its orbital is on one O, with 12% on another O nearby. The first O's 2 bonds to Al, of 1.76 to 1.91 Å, lengthen by between 0.04 and 0.10 Å, its bond to Cd, of 2.36 Å, lengthens by 0.12 Å, and its bond to Y, of 2.39 Å, lengthens by 0.12 Å.", "At a charge of 0 the defect can capture an electron from the conduction-band bottom, which frees 4.81 eV. The atoms then move, by 1.8 amu^½ Å in mass-weighted distance, and give 1.04 eV to phonons, so the emission peaks at 3.77 eV. Of that relaxation, 0.41 eV is the correction for the cell's size, mostly for the ions' polarisation beyond it. The motion and its forces are only those within the cell. By the forces that set off that motion, the phonons' mean energy is 67 meV, and so the Huang–Rhys factor is 16. That makes the band 0.62 eV wide at half its height in the cold, and 0.67 eV at 300 K. The two states' parabolas cross 3.4 eV up, which is the classical barrier to capture without light. Any error in HSE06's gap passes into these energies. Stiff modes rule the phonons' mean energy, so the Huang–Rhys factor is a lower bound. The electron is taken from its band's edge, though by this method it first traps itself in this crystal, by perhaps 0.25 eV, which would lower the zero-phonon line by as much. In our tests of an earlier version of this method in GaN, emission peaks were 0.15 to 0.9 eV too low, or 4 to 26% of its gap.", "At a charge of +2 the last hole lies on the host, is repelled by the defect, and is bound by less than the valence-band top moves from r²SCAN to HSE06, so that charge isn't counted. By this method a hole also traps itself in the perfect crystal, by 0.66 eV, so no more than the rest of its depth binds it to the defect. Whether a charge more positive than +1 is stable isn't known, since that turns on an energy that this method can't give.", "These numbers aren't settled, and are only for information. With the Fermi level at the valence-band top, the formation energy came out at 1.74 eV at a charge of +3, 0.97 eV at +2 and 1.11 eV at +1. Counted from the valence-band top, the runs put the level (+2/+1) at 0.14 eV and the level (+1/0) at 0.52 eV.", "O₂ is taken as no richer than at 1000 K and 1 bar, and all else is at 0 K. With the Fermi level less than 3.18 eV below the conduction-band bottom its energy is below zero, so it would form until it had pushed the Fermi level back.", "HSE06 often makes so wide a gap too narrow, by a few tenths of an eV or, in the widest, by over 2 eV, so levels may lie further from one edge or both than is given, and one just inside the true gap may be missed. The edges' error also passes into the formation energies of charged states, and of those with a shallow or localised carrier.", "The chemical potentials rest on energies at 0 K in r²SCAN, by our DFT code, of the elements, the host and any competing phases, each relaxed within its symmetry and searched for lower magnetic states in small cells. Those phases were picked from lists of known and predicted crystals by earlier calculations and learned potentials' estimates, so one may have been missed. Unmeasured cells that seem to be only the host with a little of the guest weren't counted.", "Between the charges +2 and +1 this Cd's Bader charge changes by only 0.01 e, so the carriers that make that difference probably lie mostly on the host's atoms.", "Between the charges +1 and −1 this Cd's Bader charge changes by only 0.06 e, so the carriers that make that difference probably lie mostly on the host's atoms."], "on HSE06": ["Our DFT code then relaxed the perfect cell and eleven of the defect's structures in HSE06, on the same lattice. The perfect cell's atoms moved by up to 0.01 Å, which gained 0.02 eV, and the defect's structures were given the same moves beforehand. The valence-band top and the gap of 6.28 eV are HSE06's by our DFT code for the crystal's own cell, whose atoms were relaxed likewise, but on a k-mesh and with its symmetry kept. That widened the gap by 0.03 eV.", "A charge of +2 isn't counted, since in r²SCAN the last carrier at +2 lies on the host, and is repelled by the defect.", "At each structure's end our DFT code searched for a lower electronic state, with the net spin free. The atoms were held in that search, so it can miss a state that is lower only once they have moved. At a charge of +3 the state that counts is that search's, with opposed moments and no net spin, and lies 0.65 eV below the state with no net spin from which the search began, which is part of its gain on relaxing.", "At a charge of +3 the defect was also relaxed from the structure and spin that it has in DD-RSH-CAM, which gave no clearly lower state that it holds tightly. At a charge of +2 the defect was also relaxed from the structure and spin that it has in DD-RSH-CAM, which gave the state that counts, whose gain on relaxing is from there. At a charge of +1 the defect was also relaxed from the structure and spin that it has in DD-RSH-CAM, which gave the state that counts, whose gain on relaxing is from there. At a charge of 0 the defect was also relaxed from the structure and spin that it has in DD-RSH-CAM, which gave no clearly lower state that it holds tightly.", "With r²SCAN, VASP also relaxed the states that are stable or nearly so in a larger supercell, of 160 atoms whose images lie 12.0 Å apart, and corrected them likewise. That changed their energies by −0.07 eV at +2, −0.10 eV at +1, +0.01 eV at 0 and −0.01 eV at −1. HSE06 wasn't run in that cell, and its energies at those charges are given the same changes. Any other charge takes the change of the nearest one that was repeated without a trapped carrier. Where its own hole is spread and not trapped, that state takes the change of the one without it.", "As the Fermi level rises through the gap, the defect's charge seems to go from +2 to +1, then 0, then −1. (+2/+1) isn't settled, and came out 0.37 eV above the valence-band top and 5.91 eV below the conduction-band bottom. (+1/0) lies 0.61 eV above the valence-band top and 5.67 eV below the conduction-band bottom. (0/−1) lies 0.89 eV above the valence-band top and 5.39 eV below the conduction-band bottom.", "Counting from the valence-band top, the study from r²SCAN's energies, in HSE06's gap of 6.25 eV on r²SCAN's structure, has (+2/+1) at 0.14 eV; (+1/0) unsettled at 0.52 eV; (0/−1) at 1.44 eV. That study's energy at a charge of 0 isn't plain r²SCAN's, whose self-interaction tends to spread a carrier. The trapped hole's energy is taken from its orbital, as calculated in the same structure without that carrier. Not all of that study's levels are settled.", "At a charge of −1, it has 8 O at 2.34 to 2.53 Å, where Y had 8 O at 2.30 to 2.44 Å. At a charge of 0, with one unpaired electron and 73% of the atoms' spin on two O, it has 8 O at 2.30 to 2.55 Å, where Y had 8 O at 2.30 to 2.44 Å. At a charge of +1, it has 8 O at 2.25 to 2.55 Å, where Y had 8 O at 2.30 to 2.44 Å. At a charge of +2, with one unpaired electron and 57% of the atoms' spin on one O, it has 8 O at 2.25 to 2.57 Å, where Y had 8 O at 2.30 to 2.44 Å, and lies 0.3 Å off the site, and 2 O atoms have moved 0.7 to 0.8 Å off their sites, and two O have formed a bond of 1.47 Å.", "The defect's own relaxation in HSE06 gained 0.77 eV at +3, 0.11 eV at +2, 0.05 eV at +1, 0.05 eV at 0 and 0.00 eV at −1. With self-interaction taken out, the study in r²SCAN traps a hole 1.44 eV from the valence-band top, at a charge of 0. Methods can differ by half an eV or more on such a carrier, even on one structure.", "At a charge of 0 the defect can capture an electron from the conduction-band bottom, which frees 5.39 eV. The atoms then move, by 1.6 amu^½ Å in mass-weighted distance, and give 0.86 eV to phonons, so the emission peaks at 4.53 eV. Of that relaxation, 0.39 eV is the correction for the cell's size, mostly for the ions' polarisation beyond it. The motion and its forces are only those within the cell. By the forces that set off that motion, the phonons' mean energy is 67 meV, and so the Huang–Rhys factor is 13. That makes the band 0.56 eV wide at half its height in the cold, and 0.61 eV at 300 K. The two states' parabolas cross 6.0 eV up, which is the classical barrier to capture without light. Any error in HSE06's gap passes into these energies. Stiff modes rule the phonons' mean energy, so the Huang–Rhys factor is a lower bound. This hybrid's light, as it's calculated here, wasn't checked against measurement.", "In the study in r²SCAN, the last hole at a charge of +1 is bound hardly more deeply, if at all, than one that traps itself in the perfect crystal, which gains 0.66 eV with its self-interaction avoided. So it may belong or pass to the host, and that charge may not be stable. HSE06 often makes so wide a gap too narrow, by a few tenths of an eV or, in the widest, by over 2 eV, so levels may lie further from one edge or both than is given, and one just inside the true gap may be missed.", "The search can miss holes that are trapped on separate anions, and the hybrid was given a further start for them only where its notes say so, on one choice of atoms. So a state with several holes may lie lower than any here, by some tenths of an eV or more, which would move or add levels on the valence band's side."], "on DD-RSH-CAM": ["Our DFT code then relaxed the perfect cell and eleven of the defect's structures in DD-RSH-CAM, on the same lattice. The perfect cell's atoms moved by up to 0.02 Å, which gained 0.08 eV, and the defect's structures were given the same moves beforehand. The valence-band top and the gap of 8.08 eV are DD-RSH-CAM's by our DFT code for the crystal's own cell, whose atoms were relaxed likewise, but on a k-mesh and with its symmetry kept. That widened the gap by 0.01 eV. DD-RSH-CAM's share of exact exchange falls from 100% at short range to 29% at long range, which is the inverse of the crystal's electronic permittivity, and is half way between at 0.3 Å.", "A charge of +3 or +2 isn't counted, since in r²SCAN the last carrier at +2 lies on the host, and is repelled by the defect.", "At each structure's end our DFT code searched for a lower electronic state, with the net spin free. The atoms were held in that search, so it can miss a state that is lower only once they have moved. At a charge of +1 the state that counts is that search's, with opposed moments and no net spin, and lies 2.18 eV below the state with no net spin from which the search began, which is part of its gain on relaxing.", "At a charge of +3 the defect was also relaxed from the structure and spin that it has in HSE06, which gave no clearly lower state that it holds tightly. At a charge of +2 the defect was also relaxed from the structure and spin that it has in HSE06, which gave no clearly lower state that it holds tightly. At a charge of +1 the defect was also relaxed from the structure and spin that it has in HSE06, which gave no clearly lower state that it holds tightly. At a charge of 0 the defect was also relaxed from the structure and spin that it has in HSE06, which gave no clearly lower state that it holds tightly.", "With r²SCAN, VASP also relaxed the states that are stable or nearly so in a larger supercell, of 160 atoms whose images lie 12.0 Å apart, and corrected them likewise. That changed their energies by −0.07 eV at +2, −0.10 eV at +1, +0.01 eV at 0 and −0.01 eV at −1. DD-RSH-CAM wasn't run in that cell, and its energies at those charges are given the same changes. Any other charge takes the change of the nearest one that was repeated without a trapped carrier. Where its own hole is spread and not trapped, that state takes the change of the one without it.", "As the Fermi level rises through the gap, the defect's charge seems to go from +3 to +2, then +1, then 0, then −1. (+3/+2) isn't settled, and came out 1.00 eV above the valence-band top and 7.08 eV below the conduction-band bottom. (+2/+1) isn't settled, and came out 1.41 eV above the valence-band top and 6.67 eV below the conduction-band bottom. (+1/0) lies 1.91 eV above the valence-band top and 6.17 eV below the conduction-band bottom. (0/−1) lies 2.20 eV above the valence-band top and 5.88 eV below the conduction-band bottom.", "Counting from the valence-band top, the study from r²SCAN's energies, in HSE06's gap of 6.3 eV, has (+2/+1) at 0.14 eV; (+1/0) unsettled at 0.52 eV; (0/−1) at 1.44 eV. That puts (+2/+1) 6.11 eV and (0/−1) 4.81 eV below HSE06's conduction-band bottom. That study's energy at a charge of 0 isn't plain r²SCAN's, whose self-interaction tends to spread a carrier. The trapped hole's energy is taken from its orbital, as calculated in the same structure without that carrier. Not all of that study's levels are settled.", "At a charge of −1, it has 8 O at 2.33 to 2.55 Å, where Y had 8 O at 2.30 to 2.46 Å. At a charge of 0, with one unpaired electron and 80% of the atoms' spin on one O, it has 8 O at 2.26 to 2.59 Å, where Y had 8 O at 2.30 to 2.46 Å. At a charge of +1, it has 8 O at 2.22 to 2.61 Å, where Y had 8 O at 2.30 to 2.46 Å. At a charge of +2, with one unpaired electron and 80% of the atoms' spin on one O, it has 8 O at 2.22 to 2.56 Å, where Y had 8 O at 2.30 to 2.46 Å, and lies 0.3 Å off the site, and 2 O atoms have moved 0.8 Å off their sites, and two O have formed a bond of 1.45 Å. At a charge of +3, with two unpaired electrons and 80% of the atoms' spin on two O, it has 8 O at 2.27 to 2.53 Å, where Y had 8 O at 2.30 to 2.46 Å, and lies 0.3 Å off the site, and 2 O atoms have moved 0.8 Å off their sites, and two O have formed a bond of 1.45 Å.", "The defect's own relaxation in DD-RSH-CAM gained 0.96 eV at +3, 0.66 eV at +2, 2.41 eV at +1, 0.54 eV at 0 and 0.01 eV at −1. With self-interaction taken out, the study in r²SCAN traps a hole 1.44 eV from the valence-band top, at a charge of 0. Methods can differ by half an eV or more on such a carrier, even on one structure.", "At a charge of 0 the defect can capture an electron from the conduction-band bottom, which frees 5.88 eV. The atoms then move, by 2.5 amu^½ Å in mass-weighted distance, and give 1.51 eV to phonons, so the emission peaks at 4.37 eV. Of that relaxation, 0.40 eV is the correction for the cell's size, mostly for the ions' polarisation beyond it. The motion and its forces are only those within the cell. By the forces that set off that motion, the phonons' mean energy is 65 meV, and so the Huang–Rhys factor is 23. That makes the band 0.74 eV wide at half its height in the cold, and 0.80 eV at 300 K. The two states' parabolas cross 3.1 eV up, which is the classical barrier to capture without light. Any error in DD-RSH-CAM's gap passes into these energies. Stiff modes rule the phonons' mean energy, so the Huang–Rhys factor is a lower bound. This hybrid's light, as it's calculated here, wasn't checked against measurement.", "In the study in r²SCAN, the last hole at a charge of +1 is bound hardly more deeply, if at all, than one that traps itself in the perfect crystal, which gains 0.66 eV with its self-interaction avoided. So it may belong or pass to the host, and that charge may not be stable. In our tests on oxides of Zn, Cd or main-group metals, DD-RSH-CAM's gap was usually wider than the measured one, in nine of them by 0.7 eV on average. So this gap may be too wide, and levels may lie nearer one edge or both than is given.", "The search can miss holes that are trapped on separate anions, and the hybrid was given a further start for them only where its notes say so, on one choice of atoms. So a state with several holes may lie lower than any here, by some tenths of an eV or more, which would move or add levels on the valence band's side."]}, "run_times": ["HSE06 single point, with a search for lower states, in our DFT code, 2 runs (80 atoms): 177 to 205 s each on 8 vCPUs (AMD EPYC, Intel Xeon).", "HSE06 relaxation, with a search for lower states, in our DFT code, 12 runs (80 atoms): 130 to 4,130 s each on 8 vCPUs (AMD EPYC, Intel Xeon).", "HSE06 band edges of the host in our DFT code (80 atoms): 66 s on 16 vCPUs (AMD EPYC).", "HSE06 relaxation of the host's own cell in our DFT code (80 atoms): 94 s on 8 vCPUs (AMD EPYC).", "HSE06 band edges of the host in our DFT code (80 atoms): 434 s on 8 vCPUs (Intel Xeon).", "DD-RSH-CAM single point, with a search for lower states, in our DFT code, 2 runs (80 atoms): 325 to 408 s each on 8 vCPUs (AMD EPYC, Intel Xeon).", "DD-RSH-CAM relaxation, with a search for lower states, in our DFT code, 12 runs (80 atoms): 237 to 6,380 s each on 8 vCPUs (AMD EPYC, Intel Xeon).", "DD-RSH-CAM band edges of the host in our DFT code (80 atoms): 80 s on 16 vCPUs (AMD EPYC).", "DD-RSH-CAM relaxation of the host's own cell in our DFT code (80 atoms): 570 s on 8 vCPUs (Intel Xeon).", "DD-RSH-CAM band edges of the host in our DFT code (80 atoms): 540 s on 8 vCPUs (Intel Xeon).", "HSE06 single point of a reference in our DFT code, 2 runs (2 atoms): 32 to 36 s each on 8 vCPUs (AMD EPYC).", "r²SCAN single point, with a search for lower states, in our DFT code, 5 runs (80 atoms): 51 to 244 s each on 8 vCPUs (AMD EPYC, Intel Xeon).", "r²SCAN single point of a reference in our DFT code, 2 runs (2 atoms): 3 to 11 s each on 8 vCPUs (AMD EPYC, Intel Xeon)."]}